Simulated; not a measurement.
{"formula": "ZnSnSbAs", "space_group": "R3m", "property": "surface energy and work function", "of": {"face": "(1 0 -1 1)", "terminations": ["half a plane of Zn, with Sb at 0.48 Å beneath it as cut", "half a plane of Zn, with As at 1.27 Å beneath it as cut"]}, "method": {"name": "r²SCAN+rVV10 on a slab", "program": "dft", "known_error": "In our r²SCAN tests, work functions were 0.2 eV too low on average and up to 0.7 (37 faces of 16 crystals), and five elements' mean surface energies within 21% of measurement; compounds' are untested."}, "notes": ["The surface stress is rough: in our test on one face of a metal, it went from 0.8 to 1.9 N/m with the mesh and the thickness.", "The cut leaves half of one plane on each side, and a face that ends in a whole plane can have very different values.", "The cut breaks 4.9 Zn–As (2.49 Å), 3.3 Sn–Sb (2.81 Å) and 1.6 Zn–Sb (2.79 Å) bonds per nm², for the two new faces together.", "The slab's two sides differ, so its energy and stress are their means, and any pair of numbers is in the order of the terminations.", "The slab is bare and stoichiometric. A learned potential (PET-OMat) chose its cut and starting positions, from which r²SCAN+rVV10 relaxed it, with its middle held. A reconstruction may have been missed, and no other thickness was tried.", "The values leave out spin–orbit coupling."], "caution": "Some of these results are doubtful; see the notes after them.", "values": {"mean_surface_energy_J_per_m2": 0.78, "work_function_eV": [4.54, 4.93], "mean_tensile_surface_stress_averaged_over_directions_N_per_m": 0.9, "outer_atoms_move_out_from_slab_middle_A": [{"Zn": -1.05}, {"Zn": -1.3}]}, "structure": {"cell": {"a": 4.262, "c": 21.247}, "sites": [["Zn", "3a", 0, 0, 0], ["Sn", "3a", 0, 0, 0.4716], ["Sb", "3a", 0, 0, 0.8686], ["As", "3a", 0, 0, 0.3502]], "relaxed_in": "r²SCAN+rVV10", "starting_structure": "a calculated one from the Alexandria database", "slab": {"atoms": 32, "thickness_A": 14.5, "surface_cell": {"a": 7.5, "b": 8.52, "gamma": 73.5}}}, "ground_state": {"method": "r²SCAN+rVV10", "program": "dft", "energy_above_hull_meV_per_atom": 40, "magnetic_order": "none"}, "notes_on_the_results": {"notes": ["Relaxing moves Zn atoms by up to 1.3 Å, so the values are of a face that has rearranged, and may no longer end as it was cut.", "Another cut of this face gives 0.87 J/m², as the mean of its two sides.", "The remaining notes are on the crystal's structure and ground state.", "In r²SCAN+rVV10, a gap as narrow as this crystal's is often half the real one, or less."]}, "run_times": {"this_property": ["The learned potential PET-OMat, first guess at the structure, which DFT may not use (4 atoms): 8 s on 4 vCPUs (Intel Xeon).", "The learned potential PET-OMat, screening and relaxations of candidate slabs, 3 runs (at most 128 atoms): from 38 s (1 face) to 1.9 min (12 faces) on 16 vCPUs, summing to 3.2 min.", "r²SCAN+rVV10 relaxation in a fixed cell, 4 runs (cell with vacuum): from 13 s (8 atoms, 81 k-points, 5 steps) to 85 s (32 atoms, 25 k-points, 6 steps) on 16 vCPUs (AMD EPYC), summing to 3.3 min.", "r²SCAN+rVV10 single point, 4 runs: from 17 s (8 atoms, 169 k-points, cell with vacuum) to 96 s (4 atoms, 1,976 k-points) on 4 vCPUs (AMD EPYC), summing to 3.9 min.", "r²SCAN+rVV10 single point, 4 runs: from 38 s (16 atoms, 104 k-points, cell with vacuum) to 1.7 min (32 atoms, 56 k-points, cell with vacuum) on 16 vCPUs, summing to 3.9 min.", "Together these used 3.0 vCPU-hours.", "These runs were for 4 cuts of its faces together."]}}